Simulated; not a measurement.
{"formula": "La2Pd4SnSi3", "space_group": "P-4m2", "property": "plasma frequency and Fermi velocity", "method": {"name": "r²SCAN", "program": "The DFT code and BoltzTraP2 26.3.1", "known_error": "In our tests on 28 metals, its plasma frequencies missed the measured ones by 13% in the median and were mostly too high, most of all in the magnets Fe and FeSn, at 1.7 and 2.6 times the measured."}, "notes": ["BoltzTraP2 interpolated the bands from 660 irreducible k-points. The sums over the Fermi surface are at 300 K, without spin–orbit coupling. The plasma frequency is Drude's, unscreened. All electrons are taken to have one mean free path λ, which isn't calculated. Correlations that make electrons heavier are left out."], "structure": {"cell": {"a": 4.334, "c": 10.341}, "sites": [["La", "2g", 0, 0.5, 0.2421], ["Pd", "1a", 0, 0, 0], ["Pd", "1b", 0.5, 0.5, 0], ["Pd", "2g", 0, 0.5, 0.6441], ["Sn", "1c", 0.5, 0.5, 0.5], ["Si", "1d", 0, 0, 0.5], ["Si", "2g", 0, 0.5, 0.8801]], "relaxed_in": "r²SCAN", "starting_structure": "a calculated one from the Alexandria database"}, "values": {"plasma_frequency_eV": 4.72, "rms_fermi_velocity_1e5_m_per_s": 5.4, "resistivity_times_mean_free_path_1e-16_ohm_m2": 12.8, "lowest_plasma_frequency_eV": 3.34, "highest_plasma_frequency_eV": 5.28, "resistivity_times_mean_free_path_along_best_axis_1e-16_ohm_m2": 10.4, "resistivity_times_mean_free_path_along_worst_axis_1e-16_ohm_m2": 24.4}, "ground_state": {"method": "r²SCAN", "program": "dft", "energy_above_hull_meV_per_atom": 47, "magnetic_order": "none"}, "notes_on_the_results": {"notes": ["The plasma frequency is 5.28 eV in the ab plane and 3.34 along c, with a root mean square of 4.72. On their own k-mesh, these sums have 0.57 states per eV and atom at the Fermi level.", "The resistivity times λ is 10.4 × 10⁻¹⁶ Ω m² in the ab plane and 24.4 along c, with a harmonic mean of 12.8."]}, "run_times": {"this_property": ["r²SCAN single point with band energies (10 atoms, 256 k-points, bands at 50 k-points): 28 s on 4 vCPUs (AMD EPYC).", "r²SCAN single point with band energies, 6 runs (10 atoms, 256 k-points): from 14 s (bands at 115 k-points) to 32 s (bands at 320 k-points) on 16 vCPUs (AMD EPYC), summing to 2.5 min.", "BoltzTraP2, band interpolation and Boltzmann transport, 4 runs (10 atoms): from 4 s (6 bands, 50 irreducible k-points) to 8 s (7 bands, 660 irreducible k-points) on 4 vCPUs (AMD EPYC), summing to 23 s.", "Together these used 44 vCPU-minutes."]}}